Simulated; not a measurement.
{"formula": "BaCaHgSb2", "space_group": "Cmc2_1", "property": "relaxed structure and formation energy", "method": {"name": "r²SCAN+rVV10", "program": "our DFT code"}, "notes": ["A learned potential took the relaxation's first steps, and DFT finished it. No distortion of lower symmetry was looked for, except any that an order of spins or orbitals brings, so the crystal may be unstable against one.", "The values with spin–orbit coupling rest on a further run, with no atom moved. All the others leave it out. In our tests on six compounds, our DFT code and VASP differed by 0.01 eV per atom on average in the coupling's effect on the formation energy.", "The hull is built from a list of measured and predicted phases of these elements, in the same method. Most of those were relaxed by a learned potential and then loosely by DFT, which in a few left the potential's cell as it was.", "A label such as Sb1 counts that element's sites, in the structure's order.", "Our list of phases has no other structure of this formula, so none was compared.", "Its two gaps alone don't show whether spin–orbit coupling has inverted the bands.", "With spin–orbit coupling a gap in r²SCAN+rVV10 is usually too narrow, unless the bands are inverted, so it needn't be nearer the real one than the gap without."], "caution": "Some of these results are doubtful; see the notes after them.", "values": {"formation_energy_eV_per_atom": -1.004, "energy_above_hull_meV_per_atom": 0, "cohesive_energy_eV_per_atom": 3.16, "band_gap_eV": 0.41, "gap_is_direct": true, "least_direct_gap_eV": 0.41, "density_g_per_cm3": 6.34, "volume_Å3_per_atom": 32.56, "magnetic_order": "none", "formation_energy_with_spin_orbit_eV_per_atom": -1.02, "band_gap_with_spin_orbit_eV": 0.25, "least_direct_gap_with_spin_orbit_eV": 0.25, "dimensions_of_bonding": 3, "is_polar": true, "nearest_neighbours_Å": {"Hg–Sb": 2.86, "Ca–Sb": 3.16, "Ba–Sb": 3.47}, "neighbours": {"Ba": "6 Sb at 3.47 to 3.87 Å and 3 Hg (1 at 3.98 and 2 at 4.00 Å)", "Ca": "5 Sb (1 at 3.16, 2 at 3.21 and 2 at 3.23 Å), 4 Hg (2 at 3.40 and 2 at 3.74 Å) and 2 Ca at 3.77 Å", "Hg": "4 Sb (2 at 2.86, 1 at 2.93 and 1 at 3.03 Å), 4 Ca (2 at 3.40 and 2 at 3.74 Å) and 3 Ba (1 at 3.98 and 2 at 4.00 Å)", "Sb1": "2 Hg at 2.86 Å (111° apart), 1 Ca at 3.16 Å and 4 Ba (2 at 3.47, 1 at 3.63 and 1 at 3.87 Å)", "Sb2": "2 Hg at 2.93 and 3.03 Å, 4 Ca (2 at 3.21 and 2 at 3.23 Å) and 2 Ba at 3.50 Å"}, "lowest_mixture_of_other_formulas": [{"formula": "BaHgSb", "space_group": "Imm2", "share_of_atoms": 0.323, "formation_energy_eV_per_atom": -0.879, "structure_is_by_analogy": true}, {"formula": "Ca11HgSb9", "space_group": "Iba2", "share_of_atoms": 0.323, "formation_energy_eV_per_atom": -1.145, "structure_is_by_analogy": true}, {"formula": "Ba3Hg2Sb4", "space_group": "C2/m", "share_of_atoms": 0.277, "formation_energy_eV_per_atom": -0.904, "structure_is_by_analogy": true}, {"formula": "Ca2HgSb2", "space_group": "Pnma", "share_of_atoms": 0.077, "formation_energy_eV_per_atom": -0.896, "structure_is_by_analogy": true}], "energy_above_that_mixture_meV_per_atom": -31}, "structure": {"cell": {"a": 4.717, "b": 18.631, "c": 7.409}, "sites": [["Ba", "4a", 0, 0.1978, 0], ["Ca", "4a", 0, 0.0182, 0.307], ["Hg", "4a", 0, 0.4035, 0.1466], ["Sb", "4a", 0, 0.1658, 0.5167], ["Sb", "4a", 0, 0.4406, 0.5311]], "relaxed_in": "r²SCAN+rVV10", "before_relaxation": {"source": "a calculated one from the Open Quantum Materials Database", "space_group": "Cmc2_1", "cell": {"a": 4.758, "b": 18.837, "c": 7.467}, "sites": [["Ba", "4a", 0, 0.1971, 0], ["Ca", "4a", 0, 0.0189, 0.3079], ["Hg", "4a", 0, 0.4039, 0.1412], ["Sb", "4a", 0, 0.1665, 0.5132], ["Sb", "4a", 0, 0.4406, 0.5302]]}}, "notes_on_the_results": {"notes": ["With a gap as narrow as this crystal's, r²SCAN+rVV10 can put the wrong valley lowest, as it does in Ge.", "The formation energy is relative to bcc Ba, fcc Ca, solid Hg and rhombohedral Sb.", "The relaxed crystal is itself among the listed phases, one from OQMD.", "No moments survive from a start with parallel spins.", "The band gap is direct, at Γ.", "In r²SCAN+rVV10, a gap as narrow as this crystal's is often half the real one, or less."], "on_the_method": {"known_error": "On compounds with a large volume per atom in our tests, it missed measured formation enthalpies by 0.06 eV per atom and volumes by 1.7% on average. Its competing phases and elements may have used any of our builds. Put on one zero, their energies agreed within 0.13 meV per atom in nine of ten, but about one magnetic run in fifty ended in another state."}}, "run_times": {"relaxation_and_ground_state": ["The learned potential PET-MAD, first guess at the structure, which DFT may not use (10 atoms): 17 s on 4 vCPUs (AMD EPYC).", "Our DFT code, r²SCAN+rVV10 single point, 4 runs (10 atoms): from 9 s (48 k-points) to 47 s (120 k-points) on 4 vCPUs, summing to 2.0 min.", "Our DFT code, r²SCAN+rVV10 relaxation (10 atoms, 60 k-points, 7 steps): 21 s on 16 vCPUs (Intel Xeon).", "Our DFT code, r²SCAN+rVV10 single point with band energies (10 atoms, 80 k-points, bands at 102 k-points): 33 s on 16 vCPUs (Intel Xeon).", "Our DFT code, r²SCAN+rVV10 single point with band energies (10 atoms, 80 k-points, bands at 22 k-points): 29 s on 4 vCPUs (AMD EPYC).", "Our DFT code, r²SCAN+rVV10+SOC single point with band energies, 2 runs (10 atoms, 48 k-points): 39 s (bands at 10 k-points) and 58 s (with a search for the band edges over many further k-points) on 16 vCPUs (Intel Xeon).", "Together these used 51 vCPU-minutes."]}}